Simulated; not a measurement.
{"formula": "SrRuSb2", "space_group": "P4/nmm", "property": "orbital make-up of the electronic states", "method": {"name": "r²SCAN+rVV10, with Löwdin's projections of the states", "program": "our DFT code", "known_error": "In our tests on 61 crystals, our DFT code and VASP agreed within 0.05 eV on a centre and 1 point on a share nine times in ten, but another choice of orbitals often changes a share by 10 to 60% of itself, and typically moves a centre by 0.1 eV, or by 0.3 for an early metal's d and 0.7 for a metal's p."}, "notes": ["Our DFT code projects the states on free atoms' orbitals, made orthogonal by Löwdin's method, and our own script averages over energy, so counts and shares are approximate.", "A shell's centre is the mean energy of the middle 80% of its filled states, over all its element's atoms, and its marks are the means around their 10% and 90% points. Its count includes its share of the bonds, so a formally empty shell has one too.", "Energies are from the Fermi level, and states are counted down to −12 eV, or −17 for Sb 5s and Sb 5p. A shell may have gaps between its marks, so its centre is a mean and needn't be a level. Weight in a distant band can pull a mark far out, and the centre too.", "Densities of states are of both spins, and are converged to about 5%, except beside narrow peaks and in dips. Those at the Fermi level are averaged over about 0.1 eV, so beside a steep edge they take in its tail.", "The rest of the states lies in shells that aren't named, such as most elements' outer s, or in no orbital, as between the atoms. Most metals' empty p shells aren't projected on, so their neighbours' counts and shares take in part of that weight.", "The empty d shell of Sr is projected on for the shares, and not for the counts.", "The d shell of Sr is wide enough to take in part of the neighbours' states, so its weight at the Fermi level can be too high.", "These states are calculated without spin–orbit coupling, which would split Sb 5p."], "values": {"filled_shells": {"Ru 4d": {"electrons_per_atom": 7.7, "centre_eV": -1.93, "lower_mark_eV": -4.1, "upper_mark_eV": -0.5}, "Sb 5s": {"electrons_per_atom": 1.7, "centre_eV": -9.3, "lower_mark_eV": -10.7, "upper_mark_eV": -4.7}, "Sb 5p": {"electrons_per_atom": 3.7, "centre_eV": -2.78, "lower_mark_eV": -5.0, "upper_mark_eV": -0.7}}, "states_at_the_fermi_level_per_eV_per_atom": 0.39, "mean_states_per_eV_per_atom_in_ranges_from_the_fermi_level": {"−1.5 to 0 eV": 0.95, "−0.3 to 0 eV": 0.55, "0 to 0.3 eV": 0.26, "0 to 1.5 eV": 0.4}, "shares_at_the_fermi_level_percent": {"Sb 5p": 39, "Ru 4d": 37, "Sr 4d": 17, "Sb 5s": 2, "the rest": 4}, "states_at_the_fermi_level_per_eV_per_atom_of_its_element": {"Sr 4d": 0.27, "Ru 4d": 0.58, "Sb 5s": 0.019, "Sb 5p": 0.31}}, "structure": {"origin_choice": 2, "cell": {"a": 4.387, "c": 10.895}, "sites": [["Sr", "2c", 0.25, 0.25, 0.253], ["Ru", "2a", 0.75, 0.25, 0], ["Sb", "2b", 0.75, 0.25, 0.5], ["Sb", "2c", 0.25, 0.25, 0.8734]], "relaxed_in": "r²SCAN+rVV10", "starting_structure": "a calculated one from the Alexandria database"}, "ground_state": {"method": "r²SCAN+rVV10", "program": "our DFT code", "energy_above_hull_meV_per_atom": 79, "magnetic_order": "none"}, "notes_on_the_results": {"notes": ["Within 1.5 eV of the Fermi level the density of states, per eV and atom and averaged over about 0.1 eV, is highest (1.27) at −1.20 eV. It stays above half of that from −1.83 to −0.23 eV, which reaches beyond those 1.5 eV. Within 1.5 eV of the Fermi level it is lowest (0.25) at +0.20 eV."]}, "run_times": {"this_property": ["Our DFT code, r²SCAN+rVV10 single point with density of states, 2 runs (8 atoms, 256 k-points, 1,350-point k-mesh for the density of states): 16 to 17 s each on 16 vCPUs (AMD EPYC).", "Of these, the runs added for the analysis of the shells (methods run: r²SCAN+rVV10) used 4.5 vCPU-minutes.", "Of these, the runs added for the analysis of the Fermi level (methods run: r²SCAN+rVV10) used 4.3 vCPU-minutes.", "A calculation may also rest on runs that weren't added for it."]}}